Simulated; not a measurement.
{"formula": "YMgCrS4", "space_group": "Imma", "property": "phonon spectrum", "method": {"name": "harmonic phonons by finite displacements in r²SCAN", "program": "The DFT code for the forces and phonopy 4.13 for the interpolation, with our own scripts for the force constants and sums", "known_error": "In our tests of r²SCAN on magnetic insulators, mostly with a U, the highest optical frequency at Γ, without any longitudinal shift, was typically 1% from the measured one and at worst 35% (17 crystals), and the entropy, which lacks the spins' part, up to 22% too low (4)."}, "notes": ["The force constants are from frozen waves at 5 distinct wavevectors, on a superlattice that is at least 14 Å across.", "The LO–TO splitting is from Born charges and ε∞ found by perturbation theory with PBEsol+U, on the crystal as relaxed in PBEsol+U, with a U of 2.8 eV on Cr, so the longitudinal modes and the highest frequency are less sure than the rest.", "The optical frequencies at Γ are without the shift of the longitudinal modes.", "The sums over the modes are given whether or not the crystal survives to each temperature, and leave out anharmonicity, thermal expansion and the spins' part.", "An instability between the calculated wavevectors could be missed, as could a weak one to a uniform strain.", "The Debye temperature is that of a Debye spectrum with the same mean frequency, and can lie far from the usual one, which rests on the sound waves.", "The dispersion's lines are in the reciprocal axes of the conventional cell, and run from Γ up to the wave that doubles the primitive cell. A point with * is interpolated, which is least sure for the lowest branches, and can make a real mode imaginary. At ζ = 0 the longitudinal modes have their shift for that direction.", "Wavevectors q are in the reciprocal axes of the conventional cell.", "The remaining notes are on the crystal's structure and ground state.", "r²SCAN can choose the wrong magnetic order, or give one to a crystal that really has none."], "caution": "The crystal's structure or ground state is in some doubt; see the notes after the results.", "structure": {"cell": {"a": 7.458, "b": 7.632, "c": 10.681}, "sites": [["Y", "4a", 0, 0, 0], ["Mg", "4e", 0, 0.25, 0.623], ["Cr", "4c", 0.25, 0.25, 0.25], ["S", "8h", 0, 0.0321, 0.2538], ["S", "8i", 0.2499, 0.25, 0.0209]], "relaxed_in": "r²SCAN", "starting_structure": "a calculated one from the Materials Project"}, "values": {"has_imaginary_modes": false, "highest_frequency_cm-1": 393, "optical_frequencies_at_gamma_cm-1": [69, 80, 96, 110, 127, 131, 139, 158, 164, 179, 181, 203, 228, 228, 229, 230, 230, 233, 237, 241, 246, 254, 256, 261, 270, 274, 275, 275, 285, 288, 289, 314, 315, 316, 317, 356, 364, 366, 375], "highest_longitudinal_frequency_at_gamma_cm-1": 388, "frequencies_at_zone_boundary_cm-1": {"q = (0, 0, 1)": [47, 78, 80, 97, 99, 101, 108, 141, 147, 151, 162, 162, 202, 203, 210, 213, 216, 228, 228, 228, 232, 232, 239, 243, 249, 250, 256, 261, 268, 270, 283, 291, 292, 300, 307, 310, 328, 332, 356, 357, 380, 383], "q = (1/2, 0, 1/2)": [48, 57, 67, 94, 98, 104, 114, 118, 130, 143, 160, 162, 199, 201, 203, 207, 222, 224, 227, 233, 241, 241, 244, 245, 252, 254, 256, 264, 272, 277, 280, 287, 293, 298, 307, 308, 309, 323, 361, 365, 377, 393], "q = (0, 1/2, 1/2)": [52, 60, 71, 77, 101, 111, 130, 132, 132, 149, 159, 166, 186, 195, 199, 208, 224, 224, 225, 234, 235, 241, 247, 249, 253, 254, 260, 262, 265, 271, 281, 284, 286, 287, 314, 314, 338, 347, 356, 358, 376, 381], "q = (1/2, 1/2, 0)": [70, 70, 81, 81, 116, 116, 130, 130, 150, 150, 166, 166, 174, 174, 195, 195, 227, 227, 232, 232, 238, 238, 246, 246, 253, 253, 262, 262, 267, 267, 293, 293, 302, 302, 308, 308, 318, 318, 361, 361, 378, 378]}, "dispersion_cm-1": {"(ζ, 0, 0)": {"ζ = 0": [0, 0, 0, 69, 80, 96, 111, 131, 132, 139, 158, 164, 179, 181, 203, 228, 228, 229, 230, 230, 233, 237, 246, 249, 254, 261, 270, 271, 274, 275, 275, 285, 288, 295, 314, 315, 316, 317, 364, 366, 375, 388], "ζ = 1/2*": [40, 69, 77, 86, 94, 106, 112, 133, 134, 143, 154, 160, 193, 202, 205, 206, 222, 227, 228, 229, 236, 237, 242, 246, 256, 257, 264, 269, 271, 276, 283, 283, 293, 296, 303, 312, 313, 322, 363, 369, 370, 391], "ζ = 1": [47, 78, 80, 97, 99, 101, 108, 141, 147, 151, 162, 162, 202, 203, 210, 213, 216, 228, 228, 228, 232, 232, 239, 243, 249, 250, 256, 261, 268, 270, 283, 291, 292, 300, 307, 310, 328, 332, 356, 357, 380, 383]}, "(0, ζ, 0)": {"ζ = 0": [0, 0, 0, 69, 80, 97, 110, 127, 131, 139, 158, 164, 179, 181, 203, 228, 228, 229, 230, 230, 233, 241, 246, 254, 256, 260, 270, 274, 275, 275, 285, 288, 289, 291, 314, 316, 317, 354, 356, 364, 366, 375], "ζ = 1/2*": [55, 66, 70, 90, 104, 112, 120, 135, 141, 143, 158, 163, 180, 197, 204, 211, 211, 222, 234, 235, 238, 240, 240, 250, 258, 259, 259, 260, 269, 272, 274, 278, 286, 305, 311, 322, 333, 348, 355, 360, 369, 378], "ζ = 1": [47, 78, 80, 97, 99, 101, 108, 141, 147, 151, 162, 162, 202, 203, 210, 213, 216, 228, 228, 228, 232, 232, 239, 243, 249, 250, 256, 261, 268, 270, 283, 291, 292, 300, 307, 310, 328, 332, 356, 357, 380, 383]}, "(0, 0, ζ)": {"ζ = 0": [0, 0, 0, 69, 80, 96, 110, 127, 133, 143, 158, 164, 179, 181, 203, 228, 228, 229, 230, 233, 237, 241, 241, 246, 254, 256, 261, 270, 274, 275, 279, 288, 289, 299, 315, 316, 317, 338, 356, 364, 375, 388], "ζ = 1/2*": [46, 50, 75, 79, 81, 105, 107, 123, 137, 147, 149, 163, 189, 196, 203, 224, 227, 228, 234, 235, 238, 240, 243, 246, 247, 250, 256, 262, 263, 272, 278, 287, 296, 297, 311, 314, 324, 339, 356, 361, 377, 387], "ζ = 1": [47, 78, 80, 97, 99, 101, 108, 141, 147, 151, 162, 162, 202, 203, 210, 213, 216, 228, 228, 228, 232, 232, 239, 243, 249, 250, 256, 261, 268, 270, 283, 291, 292, 300, 307, 310, 328, 332, 356, 357, 380, 383]}}, "density_of_states": {"bin_width_cm-1": 20, "percent_of_modes": [0, 0, 2, 5, 3, 5, 6, 4, 3, 4, 6, 12, 12, 9, 7, 7, 3, 2, 6, 2]}, "mean_frequency_cm-1": 226, "mean_frequency_by_element_cm-1": {"Y": 151, "Mg": 242, "Cr": 208, "S": 245}, "debye_temperature_of_the_mean_frequency_K": 433, "widest_gap_cm-1": 0, "zero_point_energy_meV_per_atom": 42.0, "vibrational_free_energy_meV_per_atom": {"50 K": 42, "100 K": 39, "200 K": 26, "298 K": 3, "600 K": -109, "1000 K": -316}, "vibrational_entropy_J_per_K_mol_atoms": {"50 K": 1.9, "100 K": 7.1, "200 K": 18.2, "298 K": 26.7, "600 K": 43.1, "1000 K": 55.7}, "isochoric_heat_capacity_J_per_K_mol_atoms": {"50 K": 4.1, "100 K": 11.7, "200 K": 19.8, "298 K": 22.4, "600 K": 24.3, "1000 K": 24.7}, "isochoric_specific_heat_at_298_K_J_per_g_K": 0.533, "mean_on_site_force_constant_N_per_m": {"Y": 161, "Mg": 95, "Cr": 149, "S": 125}, "rms_displacement_along_one_axis_at_298_K_Å": {"Y": 0.099, "Mg": 0.102, "Cr": 0.084, "S": 0.093}, "rms_displacement_along_one_axis_at_0_K_Å": {"Y": 0.042, "Mg": 0.059, "Cr": 0.044, "S": 0.051}, "rms_displacement_by_axis_at_298_K_Å": {"Y": {"a": 0.105, "b": 0.089, "c": 0.102}, "Mg": {"a": 0.096, "b": 0.109, "c": 0.099}, "Cr": {"a": 0.082, "b": 0.086, "c": 0.083}, "S": {"a": 0.089, "b": 0.097, "c": 0.092}}}, "ground_state": {"method": "r²SCAN", "program": "dft", "energy_above_hull_meV_per_atom": 74, "magnetic_order": "antiferromagnetic"}, "notes_on_the_results": {"notes": ["The zone's boundary is listed only where a wave doubles the cell. The softest mode there has 66% of its kinetic energy on Y and 33% on S. Y moves furthest.", "The spectrum has no gap wider than 6 cm⁻¹.", "The forces are those of its calculated antiferromagnetic order at 0 K.", "The remaining notes are on the crystal's structure and ground state.", "Without a U, the gap in r²SCAN of a compound with moments on an open d shell can be several times too narrow."]}, "run_times": {"this_property": ["r²SCAN single point, 67 runs (spin-polarised): from 37 s (28 atoms, 64 k-points) to 5.6 min (56 atoms, 32 k-points) on 16 vCPUs, summing to 2.4 h.", "PBEsol+U single point (28 atoms, 3×3×3 k-mesh, spin-polarised): 18 s on 4 vCPUs (Intel Xeon).", "PBEsol+U single point (28 atoms, 72 k-points, spin-polarised): 15 s on 16 vCPUs (Intel Xeon).", "PBEsol+U relaxation (28 atoms, 3×3×3 k-mesh, spin-polarised, 5 steps): 23 s on 16 vCPUs (Intel Xeon).", "PBEsol+U single point with band energies, 3 runs (28 atoms, 72 k-points, spin-polarised): from 22 s (bands at 43 k-points) to 46 s (bands at 8 k-points) on 16 vCPUs, summing to 92 s.", "PBEsol+U DFPT permittivity and Born charges with their ground state (28 atoms, 36 k-points, further k-points of its own for the field's response, spin-polarised): 3.2 min on 16 vCPUs (Intel Xeon).", "phonopy, phonon spectrum and thermal properties from given force constants (14 atoms): 9 s on 4 vCPUs (Intel Xeon).", "phonopy, phonon density of states from given force constants (14 atoms): 5 s on 4 vCPUs (Intel Xeon).", "phonopy, phonon dispersion from given force constants (14 atoms): 1 s on 4 vCPUs (Intel Xeon).", "Together these used 39 vCPU-hours."]}}